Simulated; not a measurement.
{"formula": "In2Te3", "space_group": "I4_1md", "property": "point defect", "of": {"defect": "Tm on In's site"}, "method": {"name": "r²SCAN+rVV10 supercell at one k-point, searched from several starting structures in PBEsol, corrected for its size, and set against HSE06's band edges, with the 4f electrons of Tm held in the core, as many as Tm³⁺ has", "program": "VASP 6.6.1, with our DFT code for the band edges and the permittivity, and pydefect 0.10.1 for the correction", "known_error": "This sort of defect wasn't checked systematically, but donors' levels deeper than 0.1 eV were 0.4 eV from measured ones on average, and anion vacancies' 0.6 eV; any level at which the 4f shell of Tm gains or loses an electron is missing, and so is any charge that needs one; formation energies were 0.5 eV off for Schottky and Frenkel pairs, nearly all in halides, and a like calculation of neutral oxygen vacancies was 0.8 eV off."}, "notes": ["Charges from +2 to −2 were calculated, in a supercell of 50 atoms whose images lie 12.4 Å apart. There, at one mean-value k-point, away from Γ, VASP relaxed 20 defect structures with PBEsol, and then, with r²SCAN+rVV10, the best at each charge that the defect held. A relaxation stops, often at its first step in the second functional, once it is predicted to gain under 4 meV more in the first or 8 meV in the second, and that gain is counted. One that runs out of steps may have up to 50 meV left. The size correction (after Kumagai and Oba) uses a static permittivity of 8.1 to 9.8 by axis.", "An electron that might trap itself beside it wasn't sought. Only the nearest neighbours are listed, so longer bonds may be left out.", "The remaining notes are on the crystal's structure and ground state.", "The gap in r²SCAN+rVV10 is typically 20 to 30% too narrow, by our tests.", "With spin–orbit coupling a gap in r²SCAN+rVV10 is usually too narrow, so it needn't be nearer the real one than the gap without."], "caution": "Some of these results are doubtful; see the notes after them.", "structure": {"cell": {"a": 8.071, "c": 12.424}, "sites": [["In", "8b", 0, 0.2342, 0], ["Te", "4a", 0, 0, 0.6119], ["Te", "8b", 0, 0.2385, 0.2251]], "relaxed_in": "r²SCAN+rVV10", "starting_structure": "a calculated one from the Alexandria database"}, "values": {"stable_charges": null, "transition_levels": null, "formation_energy_with_fermi_level_at_valence_band_top_eV": null, "formation_energy_with_fermi_level_in_mid_gap_eV": null}, "ground_state": {"method": "r²SCAN+rVV10", "program": "our DFT code", "energy_above_hull_meV_per_atom": 39, "magnetic_order": "none"}, "notes_on_the_results": {"notes": ["The band edges are HSE06's, by our DFT code, 1.9 eV apart. Aligned by the mean electrostatic potential, HSE06's valence-band top lies 0.21 eV below r²SCAN+rVV10's, and its conduction-band bottom 0.22 eV above r²SCAN+rVV10's, whose gap is 1.48 eV with the supercell's settings. These values leave out spin–orbit coupling, which narrows the ground state's gap by 0.21 eV. Unless it is said below, a deep level stays put while those edges move, so its depth changes by that edge's shift.", "The defect's levels aren't settled, since at a charge of +1, −1 and −2 the whole cell rearranged. Started from the same rearrangement, the perfect supercell gains nothing that matters in PBEsol, so the rearrangement is the defect's own, and reaches too far for this cell.", "The study goes on without counting those runs of the defect, so none of the numbers below is settled. That leaves no calculated state at a charge of +1 and −1, though one there may be stable. It may lie far lower, so any formation energy below may be far too high, and any charge beyond those that were calculated is a guess. The states that are counted give no level in the gap.", "At a charge of 0, it has 5 Te at 2.90 to 3.43 Å, where In had 4 Te at 2.75 to 2.85 Å, and lies 0.6 Å off the site, and one Te atom has moved 1.3 Å towards the defect's site.", "Formation energy, not settled: 1.22 eV with the Fermi level in mid-gap (1.22 eV at the valence-band top and 1.22 eV at the conduction-band bottom), under the conditions of growth that favour the defect most, with chemical potentials, counted from the elements at 0 K, of −4.01 eV for Tm and −0.96 eV for In, in equilibrium with solid In₇Te₁₀ from the Materials Project, solid In₂Te₅ (structure by analogy) and solid Tm₂Te₃ from the Materials Project. The competing phases have Tm only as trivalent, so a real phase with another valence could raise the defect's least cost. These energies put the crystal 33 meV per atom above its competing phases of other formulas, so it is taken as level with them, which narrows the chemical potentials' range or fixes them.", "At a charge of +1, −1 and −2 at least one starting structure didn't settle, or rearranged the whole cell, and is left out. The 4f electrons of Tm are held in the core, so any band edge, level or trapping that they would bring is left out.", "These further numbers aren't settled. States at a charge of −1 and −2 aren't counted, since the whole cell rearranged. If they are counted, then by r²SCAN+rVV10's own states, at +2, 0, −1 and −2, (0/−2) lies 0.47 eV below the conduction-band bottom, and the uncounted state at a charge of −1 misses being stable by 0.20 eV.", "The remaining notes are on the crystal's structure and ground state.", "The crystal lies 39 meV per atom above another structure of this formula, one from our own calculations in space group Cc."]}, "run_times": {"this_property": ["Our DFT code, r²SCAN single point, 2 runs (10 atoms): 11 s (3×3×3 k-mesh) and 19 s (5×5×5 k-mesh) on 4 vCPUs (AMD EPYC).", "Our DFT code, r²SCAN single point with band energies, 2 runs (10 atoms, 3×3×3 k-mesh): 14 s (bands at 8 k-points) and 30 s (bands at 37 k-points) on 4 vCPUs (AMD EPYC).", "Our DFT code, HSE06 single point with band energies (10 atoms, 3×3×3 k-mesh, bands at 1 k-point): 50 s on 16 vCPUs (AMD EPYC).", "Our DFT code, r²SCAN single point with band energies (10 atoms, 75 k-points, bands at 4 k-points): 13 s on 4 vCPUs (AMD EPYC).", "Our DFT code, r²SCAN DFPT Γ-point phonons, permittivity and Born charges with their ground state (10 atoms, 75 k-points, further k-points of its own for the field's response): 72 s on 16 vCPUs (AMD EPYC).", "pydefect, finite-size charge corrections, 23 runs: 2 to 4 s each on 4 vCPUs (AMD EPYC), summing to 63 s.", "Its runs, timed or not, include those on the perfect crystal, and any on an element, but not those behind its hull of competing phases."]}}